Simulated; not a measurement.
{"fragment": "NH3", "formula": "H3N", "face": "CoSi(100)", "about": "Part of a network of reactions for the thermal atomic layer deposition of CoSi on itself. The slab was cut from the crystal at rev-vdW-DF2's lattice (a = 4.419 Å), and is 7.5 Å thick, with its lowest 50% of atoms held and Co and Si outermost. In rev-vdW-DF2 it had the lowest surface energy, by only 1 to 3%, of 29 endings of 6 low-index faces that aren't polar, each in its smallest cell, at chemical potentials midway between those of the film's equilibria with its two neighbouring solids. In rev-vdW-DF2's tests of this slab with Cl, CO and an adatom, a finer k-mesh than the energies' moved an energy of adsorption by up to 0.008 eV (0.5%), a wider cell (where the site was the same) by 0.005 eV (0.3%), and more held layers by 0.01 eV (0.7%), where the percentages are of those energies' mean size. The clean slab has no moment in rev-vdW-DF2, but r²SCAN+rVV10 has a magnetic state that is 20 meV an atom lower, which isn't used.", "method": "Plane-wave PAW DFT. rev-vdW-DF2 made the structures and vibrations, from starts that learned potentials proposed, and r²SCAN+rVV10, optB88-vdW and RPBE are single points on those structures. optB88-vdW is close kin to rev-vdW-DF2, so their agreement shows little, and RPBE has no dispersion, so it binds large fragments too weakly. A star marks what is adsorbed. Each fragment is alone in its cell on a clean face, where a film that grows is crowded and rough. Energies are electronic, with no zero-point energy unless they say so. The slab is Co48Si48, with its lowest 48 atoms held, in a cell of 1.17 nm² by 22.5 Å, with a dipole correction. Its k-mesh is 2×2 shifted for structures and 3×3 for energies, which are extrapolated from a Gaussian smearing of 0.2 eV. Each energy had a search for lower electronic states. rev-vdW-DF2's also tested for a magnet, and the other methods have spin only where it found one. Free molecules and solids were relaxed in rev-vdW-DF2 too, in cells and meshes of their own, and each method has one cutoff for them and the slab. Atoms count as bonded within 1.22 times the sum of their covalent radii plus 0.1 Å, and hollows of different stacking aren't told apart. Wavenumbers are with the slab held still, so by the reduced mass the stretch of a bond to one of its atoms is too low, by up to about half where that atom is much the lighter.", "search": "The learned potential PET-MAD relaxed 32 starts, which were made by docking it at random sites. It then tried 16 changes to the lowest. Another learned potential relaxed 96 more starts. DFT relaxed 2 of the proposed structures.", "known_errors": ["Against 9 binding energies of H, O and small molecules on Ru, Rh and Ir, derived from measurements, the mean absolute error was 0.33 eV (29% of the mean size) in rev-vdW-DF2, 0.49 (43%) in r²SCAN+rVV10, 0.33 (29%) in optB88-vdW and 0.29 (25%) in RPBE. In rev-vdW-DF2, all of them were too strong. RPBE's error is mostly that of NH₃ and two alkanes, which it binds too weakly or not at all. In rev-vdW-DF2, 7 differences between them of over 0.2 eV (0.61 on average) were 25% off, and 100% had the right sign. So rev-vdW-DF2 missed our pass mark (0.2 eV and 25%, with differences under 50% off and 85% right in sign). Trends between faces are barely tested. No measured case had a halogen, a precursor or a large ligand, or was on Mo or a compound.", "A random 75 early fragments were searched again, about three times as hard and from another seed. In rev-vdW-DF2 that found a state over 0.1 eV lower (3% of a mean formation energy) in 6 of them, by at most 0.8 eV. The larger ones among them had had about 50 to 65 starts on PET-MAD, where later ones have 112."], "adsorption_energy_eV": {"reaction": "NH3(g) → NH3*", "rev-vdW-DF2": -1.23, "r²SCAN+rVV10": -1.38, "optB88-vdW": -1.21, "RPBE": -0.78, "range": "0.60 eV, 52% of their mean size (0.17 eV without RPBE)", "signs": "agree"}, "desorption": {"about": "Whole, by detailed balance with an ideal gas, assuming that every collision sticks with no barrier, on 15 sites a nm². It may react sooner. The adsorbate's atoms vibrate harmonically on a rigid slab, with imaginary modes and those under 50 cm⁻¹ raised to that, which understates the entropy of what is loosely bound.", "°C": [200, 300, 400], "rev-vdW-DF2_zero_point_change_on_adsorbing_eV": 0.12, "free_energy_of_adsorption_at_10_Pa_eV": {"rev-vdW-DF2": [-0.04, 0.18, 0.41], "r²SCAN+rVV10": [-0.2, 0.03, 0.25], "optB88-vdW": [-0.03, 0.2, 0.42], "RPBE": [0.41, 0.63, 0.86]}, "log10_rate_constant_per_s": {"rev-vdW-DF2": [3.8, 5.9, 7.3], "r²SCAN+rVV10": [2.2, 4.5, 6.1], "optB88-vdW": [4.0, 6.0, 7.4], "RPBE": [8.6, 9.8, 10.6], "range": [6.4, 5.3, 4.5], "range_without_RPBE": [1.8, 1.5, 1.3]}}, "in_rev-vdW-DF2": {"bonded": "N to 1 Co", "bonds_to_the_slab_Å": {"N1–Co(s)": [2.03]}, "own_bonds_Å": {"N1–H2": 1.02, "N1–H3": 1.02, "N1–H4": 1.02}, "bader_charge_e": 0.13, "bader_charges_e": {"N1": -1.0, "H2": 0.38, "H3": 0.38, "H4": 0.38}, "work_function_eV": {"clean": 4.79, "with_it": 4.03}, "d_band_centre_of_the_bonded_atoms_when_clean_eV": -1.05, "largest_move_of_a_slab_atom_Å": 0.13, "wavenumbers_cm-1": "108 125 159 354 607 624 1177 1598 1600 3329 3429 3444", "structure_Å": "N1 0.00 0.00 2.04; H2 -0.58 -0.59 2.64; H3 0.98 -0.15 2.29; H4 -0.23 0.98 2.25; Co(s) -0.27 -0.36 0.06"}, "run_times": ["a search for a fragment's poses with the learned potential PET-MAD (100 atoms): 189 s on 16 vCPUs (AMD EPYC).", "relaxations with a learned potential, and not DFT (100 atoms): 8 s on one shared H100.", "rev-vdW-DF2 relaxation of a slab, 3 runs (96 to 100 atoms): 26 to 176 s each on 16 vCPUs (AMD EPYC).", "rev-vdW-DF2 single point on a slab, with a search for lower electronic states, 3 runs (96 to 100 atoms): 20 to 824 s each on 16 vCPUs (AMD EPYC).", "r²SCAN+rVV10 single point on a slab, with a search for lower electronic states, 2 runs (96 to 100 atoms): 140 to 176 s each on 16 vCPUs (AMD EPYC).", "optB88-vdW single point on a slab, with a search for lower electronic states, 2 runs (96 to 100 atoms): 38 to 41 s each on 16 vCPUs (AMD EPYC).", "RPBE single point on a slab, with a search for lower electronic states, 2 runs (96 to 100 atoms): 33 to 47 s each on 16 vCPUs (AMD EPYC).", "rev-vdW-DF2 force constants of an adsorbate by finite differences in the DFT code (100 atoms): 557 s on 16 vCPUs (AMD EPYC)."]}